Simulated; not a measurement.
{"series": "Capture at the (-2/-3) level of Y_Al in α-Al₂O₃, alone and with a neighbouring defect", "what_changes": "the neighbour", "about": "These values are gathered from the members' own records, and the series may have further members that aren't given here. A pair of members is compared in the methods that have both. The methods disagree on it if two put it in opposite orders, each by more than any stated margin, and it's otherwise too close to tell if one is within that margin. Signs are counted likewise. A percentage is null where the mean size is within the margin. Agreement between methods doesn't show that they're right.", "quantities": [{"quantity": "the level above the valence band, in eV", "methods_and_checks": ["DFT, in supercells of 120 to 224 sites, with the screened hybrid HSE06, r²SCAN with 1/ε∞ of exact exchange (DD-r²SCAN), the middle-range hybrid HISS and plain r²SCAN. Each has its own band edges and its own curves, along the line between the two charges' minima. A small v is a vacancy. HSE06's levels passed their lab check, missing 55 measured ones, mostly in Si, Ge and GaN, by 0.13 eV on average (10% of the gap), while HISS's and r²SCAN's failed it. HSE06's differences within a host missed by 0.14 eV, nearly their own mean size, its only three in oxides were about 0.4 eV too shallow, and no gate oxide or silicon nitride was checked."], "members": [{"member": "Y_Al–v_Al", "note": "-2 is never the stable charge. Its own record has further notes.", "HSE06": 1.94, "DD-r²SCAN": 2.99, "HISS": 2.44, "r²SCAN": 1.36}, {"member": "Si_Al–Y_Al", "note": "-2 is never the stable charge. Its own record has further notes. In Si_Al–Y_Al(-2), Si has left its site.", "HSE06": 7.29, "DD-r²SCAN": 8.49, "HISS": 7.99, "r²SCAN": 6.64}, {"member": "Ge_Al–Y_Al", "note": "-2 is never the stable charge. Its own record has further notes.", "HSE06": 7.33, "DD-r²SCAN": 8.44, "HISS": 7.99, "r²SCAN": 6.62}], "agreement": {"margin": 0.03, "all methods": {"on_each_member's_sign": {"agree": 3, "disagree": 0}, "on_each_pair's_order": {"agree": 2, "disagree": 1}}, "DD-r²SCAN against HSE06": {"on_each_member's_sign": {"agree": 3, "disagree": 0}, "on_each_pair's_order": {"agree": 2, "disagree": 1}, "mean_difference": 1.12, "mean_absolute_difference_as_percent_of_the_mean_size": 20.3, "mean_absolute_difference_in_changes_between_members_as_percent_of_their_mean_size": 2.8}, "HISS against HSE06": {"on_each_member's_sign": {"agree": 3, "disagree": 0}, "on_each_pair's_order": {"agree": 2, "disagree": 0, "too_close_to_tell": 1}, "mean_difference": 0.62, "mean_absolute_difference_as_percent_of_the_mean_size": 11.2, "mean_absolute_difference_in_changes_between_members_as_percent_of_their_mean_size": 3.7}, "r²SCAN against HSE06": {"on_each_member's_sign": {"agree": 3, "disagree": 0}, "on_each_pair's_order": {"agree": 2, "disagree": 0, "too_close_to_tell": 1}, "mean_difference": -0.647, "mean_absolute_difference_as_percent_of_the_mean_size": 11.7, "mean_absolute_difference_in_changes_between_members_as_percent_of_their_mean_size": 2.4}}}, {"quantity": "the mean of the two charges' relaxation energies, in eV", "methods_and_checks": ["DFT, in supercells of 120 to 224 sites, with the screened hybrid HSE06, r²SCAN with 1/ε∞ of exact exchange (DD-r²SCAN), the middle-range hybrid HISS and plain r²SCAN. Each has its own band edges and its own curves, along the line between the two charges' minima. A small v is a vacancy. These missed their lab check: 20 in HSE06, mostly in GaN, were too large by 0.17 eV on average (53% of their mean), as an offset and not a factor, though changes within a host were good to 28%."], "members": [{"member": "Y_Al–v_Al", "note": "-2 is never the stable charge. Its own record has further notes.", "HSE06": 1.33, "DD-r²SCAN": 1.65, "HISS": 1.64, "r²SCAN": 0.89}, {"member": "Si_Al–Y_Al", "note": "-2 is never the stable charge. Its own record has further notes. In Si_Al–Y_Al(-2), Si has left its site.", "HSE06": 1.58, "DD-r²SCAN": 1.74, "HISS": 1.75, "r²SCAN": 1.54}, {"member": "Ge_Al–Y_Al", "note": "-2 is never the stable charge. Its own record has further notes.", "HSE06": 1.91, "DD-r²SCAN": 2.06, "HISS": 2.06, "r²SCAN": 1.85}], "agreement": {"margin": 0.03, "all methods": {"on_each_member's_sign": {"agree": 3, "disagree": 0}, "on_each_pair's_order": {"agree": 3, "disagree": 0}}, "DD-r²SCAN against HSE06": {"on_each_member's_sign": {"agree": 3, "disagree": 0}, "on_each_pair's_order": {"agree": 3, "disagree": 0}, "mean_difference": 0.21, "mean_absolute_difference_as_percent_of_the_mean_size": 13.1, "mean_absolute_difference_in_changes_between_members_as_percent_of_their_mean_size": 29.3}, "HISS against HSE06": {"on_each_member's_sign": {"agree": 3, "disagree": 0}, "on_each_pair's_order": {"agree": 3, "disagree": 0}, "mean_difference": 0.21, "mean_absolute_difference_as_percent_of_the_mean_size": 13.1, "mean_absolute_difference_in_changes_between_members_as_percent_of_their_mean_size": 27.6}, "r²SCAN against HSE06": {"on_each_member's_sign": {"agree": 3, "disagree": 0}, "on_each_pair's_order": {"agree": 3, "disagree": 0}, "mean_difference": -0.18, "mean_absolute_difference_as_percent_of_the_mean_size": 11.2, "mean_absolute_difference_in_changes_between_members_as_percent_of_their_mean_size": 69.0}}}, {"quantity": "the classical barrier to capturing an electron, in eV, where the level is in the gap and the curves give one under 2.5", "methods_and_checks": ["DFT, in supercells of 120 to 224 sites, with the screened hybrid HSE06, r²SCAN with 1/ε∞ of exact exchange (DD-r²SCAN), the middle-range hybrid HISS and plain r²SCAN. Each has its own band edges and its own curves, along the line between the two charges' minima. A small v is a vacancy. These missed their lab check: half of 16 in HSE06 were 0.12 to 2.3 eV where the measured activation energy is under 0.09, so a high one doesn't show that the real capture is slow."], "members": [{"member": "Y_Al–v_Al", "note": "-2 is never the stable charge. Its own record has further notes. HSE06's is over 2.5."}, {"member": "Si_Al–Y_Al", "note": "-2 is never the stable charge. Its own record has further notes. In Si_Al–Y_Al(-2), Si has left its site.", "DD-r²SCAN": 0.01, "HISS": 0.02}, {"member": "Ge_Al–Y_Al", "note": "-2 is never the stable charge. Its own record has further notes.", "DD-r²SCAN": 0.01, "HISS": 0.06}]}]}